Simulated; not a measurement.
{"formula": "MgPtAu4", "space_group": "C2/c", "property": "relaxed structure and formation energy", "method": {"name": "r²SCAN", "program": "dft", "known_error": "On alloys and other crystals with few anions or none in our tests, it missed measured formation enthalpies by 0.05 eV per atom and volumes by 1.5% on average. Its competing phases and elements may have used any of our builds. Put on one zero, their energies agreed within 0.13 meV per atom in nine of ten, but about one magnetic run in fifty ended in another state."}, "notes": ["A learned potential took the relaxation's first steps, and DFT finished it. No distortion of lower symmetry was looked for, except any that an order of spins or orbitals brings, so the crystal may be unstable against one.", "The values with spin–orbit coupling rest on a further run, with no atom moved. All the others leave it out.", "The hull is built from a list of measured and predicted phases of these elements, in the same method. Most of those were relaxed by a learned potential and then loosely by DFT, which in a few left the potential's cell as it was.", "In our tests the cohesive energies of 22 transition metals missed by 0.4 eV per atom on average, and a compound carries its elements' errors in proportion.", "The states at the Fermi level are averaged over about 0.1 eV.", "A label such as Au1 counts that element's sites, in the structure's order.", "The formation energy is relative to hcp Mg, fcc Pt and fcc Au.", "Our list of phases has no other structure of this formula, so none was compared."], "values": {"formation_energy_eV_per_atom": -0.27, "energy_above_hull_meV_per_atom": 77, "cohesive_energy_eV_per_atom": 3.78, "band_gap_eV": 0.0, "states_at_fermi_level_per_eV_per_atom": 0.34, "unenhanced_sommerfeld_coefficient_mJ_per_K2_per_mol_of_atoms": 0.81, "density_g_per_cm3": 16.46, "volume_Å3_per_atom": 16.94, "magnetic_order": "none", "formation_energy_with_spin_orbit_eV_per_atom": -0.269, "band_gap_with_spin_orbit_eV": 0.0, "states_at_fermi_level_with_spin_orbit_per_eV_per_atom": 0.37, "dimensions_of_bonding": 3, "is_polar": false, "nearest_neighbours_Å": {"Au–Au": 2.85, "Mg–Au": 2.86, "Pt–Au": 2.86}, "neighbours": {"Mg": "10 Au at 2.86 to 2.91 Å and 2 Pt at 2.88 Å [cuboctahedron]", "Pt": "10 Au at 2.86 to 2.91 Å and 2 Mg at 2.88 Å [anticuboctahedron]", "Au1": "7 Au at 2.85 to 2.92 Å, 2 Pt at 2.86 and 2.87 Å and 3 Mg (1 at 2.87, 1 at 2.88 and 1 at 2.91 Å) [cuboctahedron]", "Au2": "2 Mg at 2.86 and 2.88 Å, 7 Au (1 at 2.87, 2 at 2.88 and 4 at 2.89 Å) and 3 Pt (1 at 2.87, 1 at 2.88 and 1 at 2.91 Å) [anticuboctahedron]"}, "lowest_mixture_of_other_formulas": [{"formula": "MgPtAu2", "space_group": "P4/mmm", "share_of_atoms": 0.667, "formation_energy_eV_per_atom": -0.52, "structure_is_from": "Alexandria"}, {"formula": "Au", "share_of_atoms": 0.333}], "energy_above_that_mixture_meV_per_atom": 77}, "structure": {"cell": {"a": 8.642, "b": 5.019, "c": 9.796, "beta": 106.96}, "sites": [["Mg", "4c", 0.25, 0.25, 0], ["Pt", "4e", 0, 0.5829, 0.25], ["Au", "8f", 0.0824, 0.2535, 0.5004], ["Au", "8f", 0.1665, 0.0782, 0.25]], "relaxed_in": "r²SCAN", "before_relaxation": {"source": "a calculated one from the Alexandria database", "space_group": "C2/c", "cell": {"a": 8.697, "b": 5.082, "c": 9.901, "beta": 107.15}, "sites": [["Mg", "4c", 0.25, 0.25, 0], ["Pt", "4e", 0, 0.5813, 0.25], ["Au", "8f", 0.0819, 0.2535, 0.4999], ["Au", "8f", 0.1668, 0.0758, 0.2503]]}}, "notes_on_the_results": {"notes": ["No lower state came from starting with parallel or opposed spins."]}, "run_times": {"relaxation_and_ground_state": ["The learned potential PET-MAD, first guess at the structure, which DFT may not use (12 atoms): 10 s on 4 vCPUs (AMD EPYC).", "r²SCAN single point, 3 runs (12 atoms): from 23 s (48 k-points, spin-polarised) to 27 s (192 k-points, light settings) on 4 vCPUs (Intel Xeon), summing to 73 s.", "r²SCAN single point, 9 runs: from 13 s (12 atoms, 192 k-points, spin-polarised, light settings) to 40 s (24 atoms, 96 k-points, spin-polarised, light settings) on 16 vCPUs, summing to 3.6 min.", "r²SCAN relaxation, 2 runs (12 atoms, 5 steps): 15 s (200 k-points) and 56 s (500 k-points) on 16 vCPUs (Intel Xeon).", "r²SCAN single point with band energies (12 atoms, 256 k-points, bands at 308 k-points): 39 s on 16 vCPUs (Intel Xeon).", "r²SCAN single point with density of states (12 atoms, 100 k-points, 800-point k-mesh for the density of states): 20 s on 16 vCPUs (Intel Xeon).", "r²SCAN+SOC single point with density of states (12 atoms, 100 k-points, 800-point k-mesh for the density of states): 57 s on 16 vCPUs (Intel Xeon).", "Together these used 1.9 vCPU-hours."]}}